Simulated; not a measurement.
{"formula": "SrAg2PbBr6", "space_group": "R-3", "property": "relaxed structure and formation energy", "method": {"name": "r²SCAN+rVV10", "program": "dft"}, "notes": ["DFT took every step of the relaxation. No distortion of lower symmetry was looked for, except any that an order of spins or orbitals brings, so the crystal may be unstable against one.", "The values with spin–orbit coupling rest on a further run, with no atom moved. All the others leave it out. In our tests on four compounds of Pb, formation energies lay 0.12 eV per atom below measured enthalpies on average without the coupling, and 0.03 below with it.", "The hull is built from a list of measured and predicted phases of these elements, in the same method. Most of those were relaxed by a learned potential and then loosely by DFT, which in a few left the potential's cell as it was.", "In our tests the cohesive energies of 22 transition metals missed by 0.4 eV per atom on average, and a compound carries its elements' errors in proportion.", "Without spin–orbit coupling, which lowers free atoms of Tl, Pb, Bi and Po, the cohesive energy is too high.", "Our list of phases has no other structure of this formula, so none was compared.", "r²SCAN+rVV10 puts Cu's and Ag's filled d levels too high, so such a compound's gap is typically 1 to 2 eV too narrow, and can close.", "With spin–orbit coupling a gap in r²SCAN+rVV10 is usually too narrow, so it needn't be nearer the real one than the gap without."], "caution": "Some of these results are doubtful; see the notes after them.", "structure": {"cell": {"a": 7.232, "c": 21.113}, "sites": [["Ag", "6c", 0, 0, 0.3318], ["Sr", "3a", 0, 0, 0], ["Pb", "3b", 0, 0, 0.5], ["Br", "18f", 0.0051, 0.3519, 0.9206]], "relaxed_in": "r²SCAN+rVV10", "before_relaxation": {"source": "a calculated one from the Alexandria database", "space_group": "P1", "cell": {"a": 7.527, "b": 7.553, "c": 8.258, "alpha": 63.11, "beta": 63.32, "gamma": 60.25}, "sites": [["Ag", "1a", 0, 0, 0], ["Ag", "1a", 0.4326, 0.4219, 0.7195], ["Sr", "1a", 0.7472, 0.7444, 0.7636], ["Pb", "1a", 0.2308, 0.2284, 0.3098], ["Br", "1a", 0.0205, 0.6372, 0.007], ["Br", "1a", 0.1679, 0.4957, 0.5219], ["Br", "1a", 0.3387, 0.0232, 0.0007], ["Br", "1a", 0.4979, 0.8137, 0.5197], ["Br", "1a", 0.638, 0.3362, 0.9974], ["Br", "1a", 0.8197, 0.1619, 0.5136]]}}, "values": {"formation_energy_eV_per_atom": -1.167, "energy_above_hull_meV_per_atom": 52, "cohesive_energy_eV_per_atom": 3.19, "band_gap_eV": 3.32, "gap_is_direct": false, "least_direct_gap_eV": 3.48, "density_g_per_cm3": 5.16, "volume_Å3_per_atom": 31.88, "magnetic_order": "none", "formation_energy_with_spin_orbit_eV_per_atom": -1.135, "band_gap_with_spin_orbit_eV": 2.79, "least_direct_gap_with_spin_orbit_eV": 2.83, "dimensions_of_bonding": 3, "is_polar": false, "nearest_neighbours_Å": {"Ag–Br": 2.85, "Pb–Br": 3.01, "Sr–Br": 3.03}, "neighbours": {"Ag": "6 Br (3 at 2.85 and 3 at 2.93 Å) [AgBr₆ octahedron]", "Sr": "6 Br at 3.03 Å [SrBr₆ octahedron]", "Pb": "6 Br at 3.01 Å [PbBr₆ octahedron, angles 86 to 94°]", "Br": "2 Ag at 2.85 and 2.93 Å, 1 Pb at 3.01 Å and 1 Sr at 3.03 Å"}, "shortest_distances_of_other_pairs_Å": {"Ag–Pb": 3.55}, "lowest_mixture_of_other_formulas": [{"formula": "Sr2AgBr5", "space_group": "C2/c", "share_of_atoms": 0.4, "formation_energy_eV_per_atom": -1.929, "structure_is_by_analogy": true}, {"formula": "AgBr", "space_group": "Fm-3m", "share_of_atoms": 0.3, "formation_energy_eV_per_atom": -0.436, "structure_is_from": "the Materials Project"}, {"formula": "PbBr2", "space_group": "Pnma", "share_of_atoms": 0.3, "formation_energy_eV_per_atom": -1.055, "structure_is_from": "the Materials Project"}], "energy_above_that_mixture_meV_per_atom": 52, "lower_form_from_a_second_start": {"space_group": "R3", "cell": {"a": 7.37, "c": 19.957}, "sites": [["Ag", "3a", 0, 0, 0], ["Ag", "3a", 0, 0, 0.4983], ["Sr", "3a", 0, 0, 0.1909], ["Pb", "3a", 0, 0, 0.6898], ["Br", "9b", 0.0059, 0.6345, 0.7558], ["Br", "9b", 0.0072, 0.3739, 0.2565]]}}, "notes_on_the_results": {"notes": ["The crystal's relaxation began in space group P1 with 10 atoms in the primitive cell, and ended within 0.03 Å of the higher symmetry of space group R-3.", "Through its 6 Br, Ag shares a face with 1 Pb, edges with 3 Ag and 3 Sr, and corners with 3 Pb. Through its 6 Br, Sr shares edges with 6 Ag, and corners with 6 Pb. Through its 6 Br, Pb shares faces with 2 Ag, and corners with 6 Ag and 6 Sr.", "Started from a learned potential's guess instead, DFT relaxes the crystal into another form, with space group R3 and 31.29 Å³ per atom, which is 7 meV per atom lower, and which the energy above the hull doesn't count.", "Neighbours in that form: Ag1 has 6 Br (3 at 2.83 and 3 at 2.91 Å) [AgBr₆ octahedron, angles 87 to 93°]. Ag2 has 6 Br (3 at 2.81 and 3 at 2.93 Å) [AgBr₆ octahedron, angles 85 to 94°]. Sr has 6 Br (3 at 3.03 and 3 at 3.07 Å) [SrBr₆ octahedron, angles 81 to 103°]. Pb has 6 Br (3 at 3.02 and 3 at 3.04 Å) [PbBr₆ octahedron, angles 82 to 102°]. Br1 has 2 Ag at 2.81 and 2.91 Å, 1 Pb at 3.02 Å and 1 Sr at 3.07 Å. Br2 has 2 Ag at 2.83 and 2.93 Å, 1 Sr at 3.03 Å and 1 Pb at 3.04 Å. The shortest Ag–Sr distance is 3.81 Å and Ag–Pb 3.82 Å.", "The other values and the later notes are of the crystal, and not of that form.", "The formation energy is relative to fcc Ag, fcc Sr (ferromagnetic in r²SCAN+rVV10, unlike the real metal; the moments lower that metal by about 8 meV per Sr atom), fcc Pb and solid Br₂.", "No moments survive from a start with parallel spins.", "The band gap is indirect, from a point near k = (0.54, −0.21, 0.78) to a point near k = (0, 0, 1). The least direct gap lies at the zone-boundary point k = (0.5, 0, 0.5). Here k is in the reciprocal axes of the conventional cell."], "on_the_method": {"known_error": "On compounds with a large volume per atom in our tests, it missed measured formation enthalpies by 0.06 eV per atom and volumes by 1.7% on average. Its competing phases and elements may have used any of our builds. Put on one zero, their energies agreed within 0.13 meV per atom in nine of ten, but about one magnetic run in fifty ended in another state."}}, "run_times": {"relaxation_and_ground_state": ["The learned potential PET-MAD, first guess at the structure, which DFT may not use (10 atoms): 16 s on 4 vCPUs (AMD EPYC).", "r²SCAN+rVV10 single point, 3 runs (10 atoms, 3×3×3 k-mesh): from 12 s to 18 s (spin-polarised) on 4 vCPUs (Intel Xeon), summing to 47 s.", "r²SCAN+rVV10 relaxation, 5 runs (10 atoms): from 13 s (48 k-points, 5 steps) to 26 s (3×3×3 k-mesh, 11 steps) on 16 vCPUs, summing to 1.7 min.", "r²SCAN+rVV10 single point with band energies, 3 runs (10 atoms, 48 k-points): from 13 s (bands at 45 k-points) to 31 s (bands at 111 k-points) on 16 vCPUs (Intel Xeon), summing to 62 s.", "r²SCAN+rVV10+SOC single point with band energies, 2 runs (10 atoms, 3×3×3 k-mesh): 10 s (with a search for the band edges over many further k-points) and 13 s (bands at 12 k-points) on 16 vCPUs (AMD EPYC).", "Together these used 54 vCPU-minutes."]}}